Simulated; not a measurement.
{"material": "amorphous SiO₂/largely crystalline HfO₂ with an oxide layer of 50% Ta and 50% Y", "family": "dipole layers between amorphous silica and largely crystalline hafnia", "design": {"dopant": "Y", "codopant": "Ta", "share": 50}, "added_cations_1e14_per_cm2": {"Ta": 3.63, "Y": 3.63}, "method": "Learned potentials made this structure. NEP89 quenched the two films, and PET-MAD relaxed them, and then, with every mass set to 25 u, melted the middle of the stack at 5000 K, held it at 3200 K for 4.5 ps, cooled it to 1400 K in 9 ps and then to 100 K, and relaxed it. r²SCAN at 500 eV (PAW, Γ point, dipole correction) then relaxed it for up to 12 steps, towards 0.12 eV/Å. Atoms tagged 0 stayed where the potentials put them, and those tagged 2 moved as one body. The undoped stacks' and crystalline oxides' values were calculated beforehand in the DFT code, with the same PAW files. A threshold shift is the vacuum step of a blank, which is the same stack with a layer of HfO₂, less this stack's.", "check_against_measurements": "This method missed its check: for six elements, differences between mean shifts were 0.32 V off, where 0.25 was allowed and predicting no change gives 0.44. That supports a large change's direction, and not its size. The other quantities are unchecked. Measured with Y alone, in other stacks: −0.14 V for 0.1 nm of its oxide, and −0.22 V for 0.7 nm (Zheng et al., IEEE Transactions on Electron Devices, 2022).", "limits": "There is no silicon channel, gate metal or fixed charge, and the layer was put at the interface by hand. The potentials have no explicit long-range electrostatics. PET-MAD's energies favour large dipoles more than r²SCAN's do, so it probably exaggerates differences between layers. The slab's free faces can set its gap. The melt's height is fixed by an assumed volume for each oxide, which the added thickness mostly repeats.", "note": "This is one small glass. Its step scatters from glass to glass by 0.6 to 1.2 V, depending on the layer, so only the mean of many is a prediction. A state's shares are as the DFT code divides it among the atoms, and another division would give other shares.", "zero_of_the_shifts": "The blank only adds HfO₂ to HfO₂, which should shift nothing, yet its vacuum step lies 0.26 ± 0.05 V from that of the stack with no layer, for an unknown cause. So the zero of these shifts is unsure by about that much, and those from the blank were mostly more negative than the measured ones. This layer's mean shift is negative from the blank and positive from the stack with no layer, so the calculation doesn't show which way it moves a threshold.", "threshold_shift_of_all_cells_V": {"mean": -0.255, "standard_error": 0.076, "cells": 125, "mean_from_the_stack_with_no_layer": 0.014}, "r2SCAN": {"vacuum_step_hafnia_less_silica_eV": -0.91, "slab_gap_eV": 3.989, "highest_filled_state_shares": {"O": 0.96, "Si": 0.0, "Hf": 0.04, "Ta": 0.0, "Y": 0.0}, "lowest_empty_state_shares": {"O": 0.34, "Si": 0.0, "Hf": 0.06, "Ta": 0.56, "Y": 0.04}, "threshold_shift_V": -0.682, "largest_force_left_eV_per_angstrom": 0.093, "dopants": {"Ta": {"effective_coordination_number": 4.56, "oxygen_bond_angstrom": 1.925, "share_of_its_oxygens_on_Si": 0.11, "share_of_its_oxygens_on_Hf": 0.47}, "Y": {"effective_coordination_number": 5.53, "oxygen_bond_angstrom": 2.303, "share_of_its_oxygens_on_Si": 0.09, "share_of_its_oxygens_on_Hf": 0.55}}, "Si_O_Si_bridges": 47, "oxygens_on_one_Si": 2, "O_O_bonds": 0}, "structure_from_the_learned_potentials": {"cell_angstrom": [10.5, 10.5, 30.0], "elements": "O O O Si O O Si O O Si Si Si O O Si Si O Si O Si O Si Si Si O O Si O Si O O O Si Si O O Si O O Si O O Si O O O O O O O O O O Si O Si Si O O Si O O O O O O O O Si O O O O O O O Hf Hf Hf Hf Hf Hf O Hf O Hf O O O O Hf O Hf O O O Hf O O Hf O O O O O O Hf Hf O O O O Hf Hf O O O O O O O O O O Hf O O O O O Hf Hf Hf Hf O Hf O Hf O O O O O Hf O Ta Y O Y O O O O Y O Ta Ta Ta O O Y O O O O O O O", "tags": "100100001000001110111101111100100010100001000010111100110001100001110101211222212111111212221122221122111111212121212111212221212211222212121221111111111111111111111111", "positions_angstrom": [[1.428, 10.342, 13.079], [1.394, 6.51, 7.707], [8.62, 4.161, 5.449], [0.501, 6.503, 11.254], [8.257, 10.079, 8.989], [5.277, 7.773, 5.921], [3.845, 8.242, 6.489], [9.301, 0.424, 6.888], [4.97, 8.383, 10.409], [4.896, 7.31, 9.2], [1.675, 0.043, 9.075], [8.517, 4.153, 8.577], [9.757, 8.275, 7.621], [2.667, 0.768, 8.038], [8.399, 9.96, 10.694], [7.05, 2.291, 11.321], [6.474, 10.204, 20.804], [6.628, 7.547, 6.775], [4.32, 5.936, 9.871], [2.671, 0.24, 12.108], [4.045, 2.219, 10.194], [7.318, 7.701, 12.594], [4.367, 3.67, 6.492], [4.533, 8.285, 11.977], [9.841, 9.878, 11.53], [9.914, 5.468, 11.87], [8.401, 5.006, 11.508], [0.733, 7.772, 12.256], [2.022, 5.938, 6.324], [6.277, 7.185, 8.342], [7.712, 8.595, 11.265], [3.202, 4.806, 6.358], [3.911, 0.792, 7.027], [8.727, 9.536, 7.539], [6.539, 2.612, 9.798], [3.847, 7.892, 8.093], [0.21, 9.228, 12.779], [3.892, 2.138, 6.069], [4.679, 3.568, 8.081], [0.535, 7.675, 8.427], [0.061, 2.708, 6.618], [8.034, 3.458, 11.894], [7.195, 4.681, 6.12], [7.486, 8.92, 6.707], [1.434, 8.998, 8.671], [0.747, 5.16, 5.607], [8.081, 8.015, 13.965], [3.81, 9.864, 6.247], [10.495, 7.112, 9.843], [7.709, 0.816, 11.28], [5.793, 8.087, 12.928], [3.132, 1.735, 12.533], [7.202, 4.192, 7.658], [10.064, 4.243, 6.269], [7.419, 6.12, 12.164], [3.432, 5.665, 11.226], [5.148, 2.332, 9.01], [7.341, 6.294, 6.058], [0.371, 0.977, 8.874], [4.192, 2.679, 11.745], [2.189, 0.106, 10.587], [2.702, 7.331, 5.735], [9.688, 4.899, 7.72], [8.979, 2.593, 8.694], [5.714, 4.137, 5.642], [1.841, 5.638, 10.968], [3.883, 4.261, 11.897], [8.265, 5.004, 9.9], [9.943, 1.676, 7.742], [3.634, 6.952, 12.191], [5.21, 1.019, 8.023], [3.824, 9.659, 12.407], [10.002, 0.887, 24.551], [8.346, 0.094, 15.355], [10.003, 10.213, 20.852], [1.253, 3.28, 22.535], [3.005, 4.697, 23.016], [1.252, 2.034, 24.122], [8.258, 7.279, 24.126], [10.022, 3.759, 19.338], [6.504, 4.698, 23.015], [8.224, 1.123, 20.431], [3.026, 10.288, 20.951], [8.288, 6.5, 20.515], [6.452, 6.172, 15.95], [2.996, 8.592, 18.367], [1.276, 2.601, 18.791], [8.264, 8.528, 22.543], [8.36, 7.847, 18.966], [1.254, 5.808, 22.735], [10.005, 9.943, 23.029], [1.256, 8.529, 22.542], [1.32, 1.032, 20.414], [3.064, 7.613, 20.304], [10.008, 8.576, 24.505], [3.004, 8.577, 24.499], [8.254, 2.032, 24.121], [3.002, 3.33, 24.491], [4.729, 4.998, 19.171], [6.554, 3.811, 19.291], [10.003, 3.328, 24.496], [4.753, 0.559, 22.732], [8.201, 5.19, 18.825], [10.053, 7.534, 20.697], [6.588, 5.07, 20.915], [10.28, 4.232, 17.359], [4.768, 6.538, 20.546], [2.909, 3.83, 19.377], [4.756, 5.812, 22.727], [1.215, 5.17, 19.236], [6.501, 3.329, 24.486], [2.993, 2.242, 20.679], [3.002, 9.946, 23.025], [6.631, 8.934, 18.938], [3.009, 6.135, 24.544], [6.393, 2.172, 20.478], [8.256, 0.555, 22.736], [5.808, 1.201, 16.379], [9.826, 4.998, 20.928], [0.029, 1.776, 16.147], [3.003, 0.889, 24.547], [1.082, 7.703, 18.725], [1.252, 0.557, 22.738], [4.751, 3.285, 22.532], [6.503, 9.946, 23.024], [8.257, 10.419, 18.845], [6.505, 6.135, 24.543], [6.493, 7.553, 20.544], [8.26, 3.28, 22.534], [8.256, 5.808, 22.732], [10.031, 9.056, 19.119], [4.658, 0.966, 20.468], [4.752, 2.035, 24.116], [4.757, 7.281, 24.122], [10.004, 6.133, 24.548], [10.005, 4.695, 23.02], [1.343, 10.246, 18.879], [1.256, 7.28, 24.127], [3.012, 5.149, 20.985], [6.506, 8.577, 24.496], [4.404, 2.292, 18.65], [4.755, 8.534, 22.54], [6.501, 0.888, 24.545], [1.322, 6.613, 20.615], [3.113, 9.915, 16.759], [7.893, 5.261, 16.612], [1.042, 10.423, 15.772], [2.777, 1.877, 16.17], [0.821, 6.225, 16.971], [4.722, 10.248, 18.742], [5.7, 2.328, 12.241], [4.927, 7.6, 18.555], [8.283, 2.6, 18.81], [8.062, 1.879, 16.505], [9.208, 6.683, 16.304], [4.211, 1.032, 17.172], [8.539, 8.8, 15.698], [1.3, 3.219, 16.513], [1.281, 4.547, 15.306], [6.36, 4.04, 17.345], [4.603, 5.799, 17.07], [7.108, 8.784, 16.914], [2.829, 4.316, 17.366], [10.032, 2.144, 20.601], [10.097, 9.17, 16.955], [10.34, 9.105, 14.356], [8.253, 3.832, 15.535], [2.852, 7.188, 16.931]]}, "structure_after_r2SCAN": {"cell_angstrom": [10.5, 10.5, 30.0], "elements": "O O O Si O O Si O O Si Si Si O O Si Si O Si O Si O Si Si Si O O Si O Si O O O Si Si O O Si O O Si O O Si O O O O O O O O O O Si O Si Si O O Si O O O O O O O O Si O O O O O O O Hf Hf Hf Hf Hf Hf O Hf O Hf O O O O Hf O Hf O O O Hf O O Hf O O O O O O Hf Hf O O O O Hf Hf O O O O O O O O O O Hf O O O O O Hf Hf Hf Hf O Hf O Hf O O O O O Hf O Ta Y O Y O O O O Y O Ta Ta Ta O O Y O O O O O O O", "tags": "100100001000001110111101111100100010100001000010111100110001100001110101211222212111111212221122221122111111212121212111212221212211222212121221111111111111111111111111", "positions_angstrom": [[1.366, 10.375, 12.97], [1.394, 6.51, 7.707], [8.62, 4.161, 5.449], [0.497, 6.475, 11.222], [8.257, 10.079, 8.989], [5.277, 7.773, 5.921], [3.845, 8.242, 6.489], [9.301, 0.424, 6.888], [4.912, 8.39, 10.403], [4.896, 7.31, 9.2], [1.675, 0.043, 9.075], [8.517, 4.153, 8.577], [9.757, 8.275, 7.621], [2.667, 0.768, 8.038], [8.349, 9.92, 10.647], [7.058, 2.256, 11.301], [6.32, 10.324, 20.202], [6.628, 7.547, 6.775], [4.318, 5.935, 9.872], [2.672, 0.24, 12.091], [4.053, 2.221, 10.195], [7.27, 7.642, 12.379], [4.367, 3.67, 6.492], [4.504, 8.273, 11.974], [9.798, 9.804, 11.437], [9.873, 5.501, 11.873], [8.386, 4.969, 11.49], [0.812, 7.77, 12.157], [2.022, 5.938, 6.324], [6.277, 7.185, 8.342], [7.626, 8.523, 11.046], [3.202, 4.806, 6.358], [3.911, 0.792, 7.027], [8.727, 9.536, 7.539], [6.545, 2.597, 9.787], [3.847, 7.892, 8.093], [0.21, 9.198, 12.659], [3.892, 2.138, 6.069], [4.679, 3.568, 8.081], [0.535, 7.675, 8.427], [0.061, 2.708, 6.618], [8.08, 3.402, 11.848], [7.195, 4.681, 6.12], [7.486, 8.92, 6.707], [1.434, 8.998, 8.671], [0.747, 5.16, 5.607], [8.236, 7.992, 13.576], [3.81, 9.864, 6.247], [10.478, 7.07, 9.812], [7.662, 0.758, 11.28], [5.804, 8.092, 12.873], [3.159, 1.718, 12.53], [7.202, 4.192, 7.658], [10.064, 4.243, 6.269], [7.3, 6.043, 12.041], [3.422, 5.648, 11.216], [5.148, 2.332, 9.01], [7.341, 6.294, 6.058], [0.371, 0.977, 8.874], [4.206, 2.675, 11.744], [2.237, 0.103, 10.562], [2.702, 7.331, 5.735], [9.688, 4.899, 7.72], [8.979, 2.593, 8.694], [5.714, 4.137, 5.642], [1.833, 5.602, 10.94], [3.881, 4.252, 11.902], [8.273, 4.999, 9.888], [9.943, 1.676, 7.742], [3.639, 6.919, 12.204], [5.21, 1.019, 8.023], [3.786, 9.631, 12.43], [9.872, 1.01, 23.892], [8.201, 0.18, 14.726], [9.922, 10.345, 20.234], [1.122, 3.403, 21.876], [2.875, 4.82, 22.357], [1.122, 2.158, 23.464], [8.128, 7.402, 23.467], [9.891, 3.86, 18.666], [6.374, 4.821, 22.357], [8.095, 1.262, 19.815], [2.883, 10.402, 20.264], [8.155, 6.577, 19.889], [6.417, 6.348, 15.377], [2.944, 8.656, 17.768], [1.138, 2.724, 18.135], [8.134, 8.652, 21.885], [8.22, 7.938, 18.396], [1.124, 5.931, 22.077], [9.875, 10.066, 22.37], [1.126, 8.652, 21.884], [1.191, 1.16, 19.732], [2.961, 7.691, 19.692], [9.878, 8.698, 23.846], [2.874, 8.7, 23.84], [8.124, 2.155, 23.462], [2.872, 3.453, 23.832], [4.609, 5.081, 18.459], [6.422, 3.889, 18.598], [9.873, 3.451, 23.837], [4.623, 0.682, 22.073], [8.065, 5.274, 18.168], [9.935, 7.604, 20.101], [6.449, 5.141, 20.241], [10.164, 4.36, 16.685], [4.658, 6.592, 19.882], [2.785, 3.937, 18.68], [4.625, 5.935, 22.069], [1.092, 5.282, 18.561], [6.371, 3.452, 23.828], [2.866, 2.369, 20.004], [2.872, 10.068, 22.366], [6.499, 9.051, 18.403], [2.878, 6.258, 23.885], [6.266, 2.288, 19.821], [8.126, 0.678, 22.078], [5.672, 1.348, 15.671], [9.702, 5.083, 20.263], [-0.151, 1.908, 15.54], [2.873, 1.012, 23.888], [0.99, 7.838, 18.107], [1.121, 0.68, 22.079], [4.621, 3.408, 21.874], [6.373, 10.069, 22.366], [8.107, 10.496, 18.322], [6.375, 6.258, 23.884], [6.36, 7.634, 19.974], [8.129, 3.403, 21.876], [8.126, 5.931, 22.073], [9.891, 9.132, 18.587], [4.526, 1.09, 19.841], [4.622, 2.158, 23.458], [4.627, 7.404, 23.464], [9.874, 6.256, 23.89], [9.875, 4.818, 22.362], [1.184, 10.422, 18.143], [1.125, 7.403, 23.468], [2.896, 5.228, 20.309], [6.376, 8.7, 23.837], [4.306, 2.406, 17.985], [4.625, 8.657, 21.881], [6.371, 1.012, 23.886], [1.209, 6.699, 19.963], [3.09, 9.958, 16.163], [7.844, 5.385, 16.002], [0.942, 10.536, 15.56], [2.589, 1.914, 15.661], [0.777, 6.32, 16.33], [4.642, 10.368, 18.13], [5.72, 2.345, 12.237], [4.828, 7.681, 17.954], [8.161, 2.688, 18.139], [7.913, 2.051, 15.759], [9.146, 6.815, 15.848], [4.128, 1.105, 16.541], [8.416, 8.937, 15.273], [1.147, 3.331, 15.82], [1.143, 4.602, 14.564], [6.295, 4.112, 16.637], [4.525, 5.909, 16.362], [6.911, 8.944, 16.384], [2.669, 4.446, 16.666], [9.907, 2.27, 19.943], [9.821, 9.377, 16.556], [10.361, 9.053, 14.221], [8.2, 4.02, 14.835], [2.786, 7.273, 16.332]]}, "run_times": ["melt and quench of 2 cells with the learned potential PET-MAD, 64 runs (168 atoms): 2,266 to 6,217 s each on 4 vCPUs (AMD EPYC, Intel Xeon).", "r²SCAN relaxation, 128 runs (168 atoms): 132 to 744 s each on 16 vCPUs (AMD EPYC, Intel Xeon).", "HSE06 single point, 4 runs (168 atoms): 416 to 631 s each on 16 vCPUs (AMD EPYC)."]}